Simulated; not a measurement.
{"material": "BiOI on HfNI", "family": "stacked monolayers of unlike semiconductors", "design": {"first": "HfNI", "second": "BiOI"}, "what": "The band offsets of one monolayer on another. The barrier for an electron is the second sheet's conduction edge less the first's, and for a hole the first's valence edge less the second's. Where a sheet's two faces are of different elements, the one named last faces the other sheet. A polar sheet's free structure may be given either way up. No sheet's stability was tested. Structures are Cartesian, in Å.", "method": "The programs are VASP 6.6.1 (our patched build r9) and our DFT code, both without spin polarisation. Each free sheet is relaxed in r²SCAN+rVV10 in VASP, within its structure type, after a rough relaxation in PBEsol. Its band edges against the vacuum are from HSE06 in VASP, plus a shift by spin–orbit coupling. Its r²SCAN edges, which are given for comparison, are also VASP's, without the coupling. For HfNI, the spin–orbit shift is from r²SCAN in VASP. For BiOI, the spin–orbit shift is the difference between HSE06's bands with and without the coupling, in our DFT code. That sheet's bands are then interpolated onto a finer k-mesh, with the help of r²SCAN's bands with the coupling, also from our DFT code. A slightly strained common cell gives the spacing, the binding and the dipole that joining makes, which is added to the offsets. The stack is relaxed in r²SCAN+rVV10 in VASP, with no dipole correction. Its binding and dipole are from single points in r²SCAN+rVV10 in our DFT code, with a dipole correction and without spin–orbit coupling. The common cell stands for a twisted or incommensurate stack, on which the spacing and binding depend. The sheets' mixing of states and screening of each other are left out, as are excitons, and an alloy is one ordered cell. The check against measurements used only VASP, with spin–orbit shifts from r²SCAN, so the steps in our DFT code are untested against measurement.", "check_against_measurements": {"summary": "No barrier for electrons was scored against a measurement in this family. Five between dichalcogenides of Mo, W or Pt were missed by 0.07 eV on average (Baranowski 2017, Li 2021, Catanzaro 2023, Zhao 2024, Zhang 2025). The one that was found for another sheet, from MoS₂ into BN, is converted from two measurements for holes that disagree (Xing 2020, Huberich 2026), and the calculation is 1.3 eV under their mean. The barrier for holes failed its check, mostly through doubtful measurements that it missed by up to 2.8 eV, as from WSe₂ into SnS₂ (Zribi 2019). It was 0.4 to 0.5 eV too small into BN from three dichalcogenides (Ulstrup 2019, Sushko 2020, Magorrian 2022), and 0.4 too large from MoSe₂ into PbI₂ (Xiao 2020). From WS₂ into GaS it is 0.97 eV, against 0.58 for stoichiometric GaS and 0.92 for a sulphur-poor film (Lu 2021). The least change below is a guess from those misses. No binding energy was checked.", "properties": {"barrier for electrons": {"bar": "unchecked", "least_change_taken_as_resolved": "0.6 eV"}}, "failed": {"barrier for holes": "an error in a change of 1.12 eV, against a bar of 0.35 and 1.07 for predicting no change, mostly through three doubtful measurements among nine"}}, "caution": "Some of these results are doubtful; see the notes after them.", "first": {"name": "HfNI", "formula": "HfNI", "structure_type": "like β-ZrNCl", "edges_against_the_facing_vacuum_eV": {"r2SCAN": {"valence": -5.295, "conduction": -4.023}, "HSE06": {"valence": -5.589, "conduction": -3.805}, "HSE06_with_spin_orbit_shift": {"valence": -5.179, "conduction": -3.813}}, "edges_in_this_cell's_zone": ["Γ", "K"], "gap_eV": 1.367, "least_direct_gap_eV": 2.448, "vacuum_rise_from_far_to_facing_side_eV": 0.0, "before_relaxing": {"symbols": ["I", "Hf", "N", "N", "Hf", "I"], "cell": [[3.62, 0.0, 0.0], [-1.81, 3.135012, 0.0], [0.0, 0.0, 21.151908]], "positions": [[1.81, 1.045004, 7.0], [0.0, 0.0, 9.275954], [-0.0, 2.090008, 9.725954], [0.0, 0.0, 11.425954], [-0.0, 2.090008, 11.875954], [1.81, 1.045004, 14.151908]]}, "relaxed": {"symbols": ["I", "Hf", "N", "N", "Hf", "I"], "cell": [[3.686929, 0.0, 0.0], [-1.843465, 3.192975, 0.0], [0.0, 0.0, 20.91939]], "positions": [[1.843465, 1.064325, 7.0], [0.0, -0.0, 9.194117], [0.0, 2.12865, 9.592948], [0.0, -0.0, 11.326442], [0.0, 2.12865, 11.725273], [1.843465, 1.064325, 13.91939]]}}, "second": {"name": "BiOI", "formula": "BiOI", "structure_type": "square, like PbFCl", "edges_against_the_facing_vacuum_eV": {"r2SCAN": {"valence": -6.579, "conduction": -4.633}, "HSE06": {"valence": -6.897, "conduction": -4.55}, "HSE06_with_spin_orbit_shift": {"valence": -6.766, "conduction": -4.828}}, "edges_in_this_cell's_zone": ["0.72 Å⁻¹ from Γ", "Γ"], "gap_eV": 1.938, "least_direct_gap_eV": 2.121, "vacuum_rise_from_far_to_facing_side_eV": 0.0, "before_relaxing": {"symbols": ["I", "Bi", "O", "O", "Bi", "I"], "cell": [[3.876, 0.0, 0.0], [0.0, 3.876, 0.0], [0.0, 0.0, 19.9368]], "positions": [[0.0, 1.938, 7.0], [1.938, 0.0, 8.76], [0.0, 0.0, 9.9684], [1.938, 1.938, 9.9684], [0.0, 1.938, 11.1768], [1.938, 0.0, 12.9368]]}, "relaxed": {"symbols": ["I", "Bi", "O", "O", "Bi", "I"], "cell": [[3.985618, 0.0, 0.0], [0.0, 3.985618, 0.0], [0.0, 0.0, 20.15676]], "positions": [[0.0, 1.992809, 7.0], [1.992809, 0.0, 8.855105], [0.0, 0.0, 10.07838], [1.992809, 1.992809, 10.07838], [0.0, 1.992809, 11.301655], [1.992809, 0.0, 13.15676]]}}, "alignment": "type II, with electrons in BiOI and holes in HfNI, 0.38 eV apart", "barriers_from_first_into_second_eV": {"electron": -0.982, "hole": 1.553}, "stack": {"principal_strains": [[-0.0105, -0.0258], [0.0279, 0.0109]], "spacing_A": 3.842, "rigid_binding_meV_per_A2": 13.27, "rise_of_second_sheet_by_the_dipole_eV": 0.034, "before_relaxing": {"symbols": ["I", "Hf", "N", "N", "Hf", "I", "I", "Hf", "N", "N", "Hf", "I", "I", "Hf", "N", "N", "Hf", "I", "I", "Hf", "N", "N", "Hf", "I", "I", "Hf", "N", "N", "Hf", "I", "I", "Hf", "N", "N", "Hf", "I", "I", "Hf", "N", "N", "Hf", "I", "I", "Hf", "N", "N", "Hf", "I", "I", "Hf", "N", "N", "Hf", "I", "I", "Hf", "N", "N", "Hf", "I", "I", "Hf", "N", "N", "Hf", "I", "I", "Hf", "N", "N", "Hf", "I", "I", "Hf", "N", "N", "Hf", "I", "I", "Hf", "N", "N", "Hf", "I", "I", "Hf", "N", "N", "Hf", "I", "I", "Hf", "N", "N", "Hf", "I", "I", "Bi", "O", "O", "Bi", "I", "I", "Bi", "O", "O", "Bi", "I", "I", "Bi", "O", "O", "Bi", "I", "I", "Bi", "O", "O", "Bi", "I", "I", "Bi", "O", "O", "Bi", "I", "I", "Bi", "O", "O", "Bi", "I", "I", "Bi", "O", "O", "Bi", "I", "I", "Bi", "O", "O", "Bi", "I", "I", "Bi", "O", "O", "Bi", "I", "I", "Bi", "O", "O", "Bi", "I", "I", "Bi", "O", "O", "Bi", "I"], "cell": [[12.953114, 0.0, 0.0], [3.938404, 14.017491, 0.0], [0.0, 0.0, 30.74815]], "positions": [[11.917412, 11.681242, 7.0], [13.407089, 13.141398, 9.194117], [13.912164, 11.09718, 9.592948], [13.407089, 13.141398, 11.326442], [13.912164, 11.09718, 11.725273], [11.917412, 11.681242, 13.91939], [8.432983, 10.805149, 7.0], [9.92266, 12.265304, 9.194117], [10.427736, 10.221087, 9.592948], [9.92266, 12.265304, 11.326442], [10.427736, 10.221087, 11.725273], [8.432983, 10.805149, 13.91939], [10.932811, 8.176869, 7.0], [12.422488, 9.637025, 9.194117], [12.927563, 7.592807, 9.592948], [12.422488, 9.637025, 11.326442], [12.927563, 7.592807, 11.725273], [10.932811, 8.176869, 13.91939], [4.948555, 9.929056, 7.0], [6.438232, 11.389211, 9.194117], [6.943307, 9.344994, 9.592948], [6.438232, 11.389211, 11.326442], [6.943307, 9.344994, 11.725273], [4.948555, 9.929056, 13.91939], [7.448382, 7.300776, 7.0], [8.938059, 8.760932, 9.194117], [9.443135, 6.716714, 9.592948], [8.938059, 8.760932, 11.326442], [9.443135, 6.716714, 11.725273], [7.448382, 7.300776, 13.91939], [9.94821, 4.672497, 7.0], [11.437887, 6.132652, 9.194117], [11.942962, 4.088435, 9.592948], [11.437887, 6.132652, 11.326442], [11.942962, 4.088435, 11.725273], [9.94821, 4.672497, 13.91939], [14.41724, 9.052963, 7.0], [2.953803, 10.513118, 9.194117], [3.458878, 8.468901, 9.592948], [2.953803, 10.513118, 11.326442], [3.458878, 8.468901, 11.725273], [14.41724, 9.052963, 13.91939], [3.963954, 6.424683, 7.0], [5.453631, 7.884839, 9.194117], [5.958706, 5.840621, 9.592948], [5.453631, 7.884839, 11.326442], [5.958706, 5.840621, 11.725273], [3.963954, 6.424683, 13.91939], [6.463781, 3.796404, 7.0], [7.953458, 5.256559, 9.194117], [8.458534, 3.212342, 9.592948], [7.953458, 5.256559, 11.326442], [8.458534, 3.212342, 11.725273], [6.463781, 3.796404, 13.91939], [8.963609, 1.168124, 7.0], [10.453286, 2.62828, 9.194117], [10.958361, 0.584062, 9.592948], [10.453286, 2.62828, 11.326442], [10.958361, 0.584062, 11.725273], [8.963609, 1.168124, 13.91939], [13.432639, 5.54859, 7.0], [1.969202, 7.008745, 9.194117], [2.474277, 4.964528, 9.592948], [1.969202, 7.008745, 11.326442], [2.474277, 4.964528, 11.725273], [13.432639, 5.54859, 13.91939], [2.979353, 2.92031, 7.0], [4.46903, 4.380466, 9.194117], [4.974105, 2.336248, 9.592948], [4.46903, 4.380466, 11.326442], [4.974105, 2.336248, 11.725273], [2.979353, 2.92031, 13.91939], [5.47918, 0.292031, 7.0], [6.968857, 1.752186, 9.194117], [11.412337, 13.72546, 9.592948], [6.968857, 1.752186, 11.326442], [11.412337, 13.72546, 11.725273], [5.47918, 0.292031, 13.91939], [12.448038, 2.044217, 7.0], [0.984601, 3.504373, 9.194117], [1.489676, 1.460155, 9.592948], [0.984601, 3.504373, 11.326442], [1.489676, 1.460155, 11.725273], [12.448038, 2.044217, 13.91939], [5.933156, 13.433428, 7.0], [3.484429, 0.876093, 9.194117], [7.927908, 12.849366, 9.592948], [3.484429, 0.876093, 11.326442], [7.927908, 12.849366, 11.725273], [5.933156, 13.433428, 13.91939], [15.401841, 12.557335, 7.0], [0.0, 0.0, 9.194117], [4.443479, 11.973273, 9.592948], [0.0, 0.0, 11.326442], [4.443479, 11.973273, 11.725273], [15.401841, 12.557335, 13.91939], [13.951314, 11.001697, 23.74815], [11.365462, 12.276015, 21.893045], [13.310814, 12.913173, 20.66977], [12.005962, 10.364539, 20.66977], [13.951314, 11.001697, 19.446495], [11.365462, 12.276015, 17.59139], [2.279202, 7.178745, 23.74815], [12.646463, 8.453063, 21.893045], [14.591815, 9.090221, 20.66977], [13.286964, 6.541587, 20.66977], [2.279202, 7.178745, 19.446495], [12.646463, 8.453063, 17.59139], [10.06061, 9.72738, 23.74815], [7.474758, 11.001697, 21.893045], [9.42011, 11.638856, 20.66977], [8.115258, 9.090221, 20.66977], [10.06061, 9.72738, 19.446495], [7.474758, 11.001697, 17.59139], [11.341612, 5.904428, 23.74815], [8.755759, 7.178745, 21.893045], [10.701111, 7.815904, 20.66977], [9.39626, 5.267269, 20.66977], [11.341612, 5.904428, 19.446495], [8.755759, 7.178745, 17.59139], [12.622613, 2.081476, 23.74815], [10.03676, 3.355793, 21.893045], [11.982112, 3.992952, 20.66977], [10.677261, 1.444317, 20.66977], [12.622613, 2.081476, 19.446495], [10.03676, 3.355793, 17.59139], [6.169906, 8.453063, 23.74815], [3.584053, 9.72738, 21.893045], [5.529405, 10.364539, 20.66977], [4.224554, 7.815904, 20.66977], [6.169906, 8.453063, 19.446495], [3.584053, 9.72738, 17.59139], [7.450908, 4.630111, 23.74815], [4.865055, 5.904428, 21.893045], [6.810407, 6.541587, 20.66977], [5.505556, 3.992952, 20.66977], [7.450908, 4.630111, 19.446495], [4.865055, 5.904428, 17.59139], [8.731909, 0.807159, 23.74815], [6.146056, 2.081476, 21.893045], [8.091408, 2.718635, 20.66977], [6.786557, 0.17, 20.66977], [8.731909, 0.807159, 19.446495], [6.146056, 2.081476, 17.59139], [3.560203, 3.355793, 23.74815], [13.927465, 4.630111, 21.893045], [2.919703, 5.267269, 20.66977], [1.614851, 2.718635, 20.66977], [3.560203, 3.355793, 19.446495], [13.927465, 4.630111, 17.59139], [8.779609, 13.550332, 23.74815], [2.255352, 0.807159, 21.893045], [4.200704, 1.444317, 20.66977], [6.834257, 12.913173, 20.66977], [8.779609, 13.550332, 19.446495], [2.255352, 0.807159, 17.59139], [4.888905, 12.276015, 23.74815], [15.256166, 13.550332, 21.893045], [0.31, 0.17, 20.66977], [15.896667, 11.638856, 20.66977], [4.888905, 12.276015, 19.446495], [15.256166, 13.550332, 17.59139]]}, "relaxed": {"symbols": ["I", "Hf", "N", "N", "Hf", "I", "I", "Hf", "N", "N", "Hf", "I", "I", "Hf", "N", "N", "Hf", "I", "I", "Hf", "N", "N", "Hf", "I", "I", "Hf", "N", "N", "Hf", "I", "I", "Hf", "N", "N", "Hf", "I", "I", "Hf", "N", "N", "Hf", "I", "I", "Hf", "N", "N", "Hf", "I", "I", "Hf", "N", "N", "Hf", "I", "I", "Hf", "N", "N", "Hf", "I", "I", "Hf", "N", "N", "Hf", "I", "I", "Hf", "N", "N", "Hf", "I", "I", "Hf", "N", "N", "Hf", "I", "I", "Hf", "N", "N", "Hf", "I", "I", "Hf", "N", "N", "Hf", "I", "I", "Hf", "N", "N", "Hf", "I", "I", "Bi", "O", "O", "Bi", "I", "I", "Bi", "O", "O", "Bi", "I", "I", "Bi", "O", "O", "Bi", "I", "I", "Bi", "O", "O", "Bi", "I", "I", "Bi", "O", "O", "Bi", "I", "I", "Bi", "O", "O", "Bi", "I", "I", "Bi", "O", "O", "Bi", "I", "I", "Bi", "O", "O", "Bi", "I", "I", "Bi", "O", "O", "Bi", "I", "I", "Bi", "O", "O", "Bi", "I", "I", "Bi", "O", "O", "Bi", "I"], "cell": [[12.953114, 0.0, 0.0], [3.938404, 14.017491, 0.0], [0.0, 0.0, 30.903219]], "positions": [[11.916433, 11.683407, 7.000464], [13.40696, 13.143063, 9.214927], [13.906654, 11.106878, 9.628959], [13.411787, 13.136272, 11.376523], [13.912892, 11.096638, 11.790109], [11.9245, 11.673931, 13.99035], [8.432015, 10.807475, 7.000392], [9.922535, 12.266948, 9.213438], [10.423164, 10.230479, 9.628395], [9.927706, 12.259601, 11.37329], [10.428331, 10.220893, 11.789326], [8.443168, 10.801391, 13.995013], [10.931733, 8.178402, 7.000051], [12.422278, 9.636911, 9.212651], [12.921729, 7.600591, 9.628402], [12.428223, 9.62664, 11.373486], [12.927029, 7.592887, 11.791293], [10.929121, 8.175352, 14.011553], [4.947445, 9.931033, 7.000178], [6.43811, 11.390139, 9.213054], [6.938272, 9.353651, 9.628325], [6.443958, 11.381194, 11.373077], [6.943626, 9.344832, 11.789891], [4.957571, 9.927632, 14.004702], [7.447556, 7.302276, 7.000134], [8.93763, 8.760927, 9.212534], [9.437132, 6.724003, 9.628692], [8.943109, 8.751675, 11.372699], [9.442169, 6.717069, 11.791535], [7.44102, 7.30053, 14.00429], [9.947094, 4.673277, 7.000928], [11.436963, 6.132716, 9.213351], [11.937725, 4.096204, 9.631671], [11.441071, 6.125056, 11.373427], [11.942231, 4.089934, 11.794203], [9.947773, 4.678522, 14.002817], [14.416258, 9.055034, 7.000303], [15.90677, 10.513559, 9.212596], [3.454034, 8.477197, 9.62779], [2.959461, 10.503632, 11.372731], [3.458754, 8.468959, 11.790323], [14.420414, 9.051829, 14.012628], [3.962981, 6.425632, 7.0], [5.453082, 7.884915, 9.212673], [5.952517, 5.848156, 9.629859], [5.458109, 7.876635, 11.37266], [5.957621, 5.841331, 11.792194], [3.956834, 6.427621, 13.996355], [6.462821, 3.79768, 7.001813], [7.952592, 5.256233, 9.214184], [8.454302, 3.219948, 9.632958], [7.956643, 5.247886, 11.375097], [8.458154, 3.213581, 11.796148], [6.465281, 3.80005, 14.014921], [8.962779, 1.170079, 7.00183], [10.453018, 2.628135, 9.216167], [10.953784, 0.593442, 9.632673], [10.457857, 2.619326, 11.380927], [10.958488, 0.584155, 11.796618], [8.964002, 1.164338, 14.028382], [13.431755, 5.549708, 7.000616], [14.921493, 7.009061, 9.212733], [2.468925, 4.971915, 9.630845], [1.972758, 7.001847, 11.371962], [2.473132, 4.965733, 11.792523], [13.429061, 5.553884, 13.995653], [2.978319, 2.921572, 7.001897], [4.468509, 4.379736, 9.215106], [4.969714, 2.344251, 9.633525], [4.472843, 4.370644, 11.377617], [4.974036, 2.336946, 11.797597], [2.981211, 2.921046, 14.024903], [5.478447, 0.294549, 7.001522], [6.968641, 1.752778, 9.216173], [11.407813, 13.735766, 9.631082], [6.973309, 1.744767, 11.380818], [11.412349, 13.725457, 11.794543], [5.478571, 0.285348, 14.020124], [12.4472, 2.046058, 7.002266], [13.937269, 3.503796, 9.215498], [1.485748, 1.468613, 9.633099], [0.988465, 3.494579, 11.378935], [1.48966, 1.460497, 11.79747], [12.449471, 2.042626, 14.030041], [5.932197, 13.435744, 7.001017], [3.484302, 0.877139, 9.215999], [7.922452, 12.859732, 9.630371], [3.489131, 0.869858, 11.380288], [7.92824, 12.849144, 11.792802], [5.93267, 13.424091, 14.006996], [15.400983, 12.559973, 7.001078], [12.952991, 0.001616, 9.215553], [4.438336, 11.98364, 9.629624], [3.94304, 14.012428, 11.378408], [4.444013, 11.972872, 11.791122], [15.404535, 12.547377, 13.995267], [13.951517, 11.00158, 23.902464], [11.366121, 12.275938, 22.071304], [13.311644, 12.912427, 20.88674], [12.005096, 10.36287, 20.86691], [13.954006, 11.000397, 19.682745], [11.35311, 12.284996, 17.861067], [2.279592, 7.179238, 23.902003], [12.646163, 8.452068, 22.072363], [14.590866, 9.090819, 20.883303], [13.288625, 6.542921, 20.867068], [2.277546, 7.179785, 19.682792], [12.648978, 8.451801, 17.839989], [10.060376, 9.726589, 23.901918], [7.476374, 11.002924, 22.071575], [9.418783, 11.637669, 20.886243], [8.115232, 9.089665, 20.865696], [10.061556, 9.725626, 19.683222], [7.457186, 11.004541, 17.855199], [11.34181, 5.905304, 23.902262], [8.75495, 7.176918, 22.071375], [10.702116, 7.815635, 20.884422], [9.398985, 5.267278, 20.86628], [11.338865, 5.903932, 19.681301], [8.770502, 7.176477, 17.845941], [12.62323, 2.081854, 23.903219], [10.036461, 3.355627, 22.07193], [11.982443, 3.992269, 20.885601], [10.677547, 1.444639, 20.870823], [12.621662, 2.080837, 19.681628], [10.039014, 3.345795, 17.848565], [6.170233, 8.452188, 23.901933], [3.58497, 9.728086, 22.072455], [5.528166, 10.363071, 20.883883], [4.225095, 7.815355, 20.866969], [6.169949, 8.452738, 19.682205], [3.572495, 9.726208, 17.844629], [7.451398, 4.630666, 23.902933], [4.864484, 5.902874, 22.070754], [6.813224, 6.541916, 20.88347], [5.509068, 3.992036, 20.86949], [7.447353, 4.628275, 19.68056], [4.88144, 5.897858, 17.85381], [8.731989, 0.806537, 23.902926], [6.145734, 2.081523, 22.072766], [8.090452, 2.71822, 20.887186], [6.784955, 0.170105, 20.869979], [8.733862, 0.808765, 19.682222], [6.147081, 2.078767, 17.843199], [3.561016, 3.356512, 23.902719], [13.927622, 4.629045, 22.071066], [2.920716, 5.266884, 20.884498], [1.61756, 2.718291, 20.870684], [3.557144, 3.352979, 19.680464], [13.936293, 4.618844, 17.854837], [8.77933, 13.548634, 23.902891], [2.255501, 0.806944, 22.072204], [4.201003, 1.443537, 20.885053], [6.832077, 12.912308, 20.868708], [8.783793, 13.552922, 19.681392], [2.256803, 0.815381, 17.846613], [4.888556, 12.274222, 23.902759], [15.256629, 13.550091, 22.071813], [0.312101, 0.169897, 20.886598], [15.895018, 11.637329, 20.868695], [4.893472, 12.276153, 19.682587], [15.253051, 13.563094, 17.856284]]}}, "notes_on_the_results": {"warnings": ["Whatever its alignment is said to be, the junction has next to no gap, by HSE06's or r²SCAN's edges or at the k-points of the strained stack. Electrons can then cross between the sheets, which the stack's coarse k-mesh counts badly, so the dipole, the barriers and the type of alignment are unreliable."]}, "run_times": ["HSE06 bands of a free sheet in our DFT code, on 12×12 k-points (6 atoms): 47 s on 16 vCPUs (AMD EPYC).", "HSE06 bands of a free sheet with spin–orbit coupling in our DFT code, on 12×12 k-points (6 atoms): 1,069 s on 16 vCPUs (AMD EPYC).", "r²SCAN bands of a free sheet with spin–orbit coupling in our DFT code, on 24×24 k-points (6 atoms): 34 s on 16 vCPUs (AMD EPYC).", "single point in r²SCAN+rVV10, in our DFT code (162 atoms): 126 s on 32 vCPUs (AMD EPYC).", "single point in r²SCAN+rVV10, in our DFT code, 2 runs (66 to 96 atoms): 87 to 139 s each on 16 vCPUs (AMD EPYC, Intel Xeon)."]}